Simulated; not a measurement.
{"formula": "C28H36S2", "space_group": "P-1", "property": "electric field gradients and quadrupole couplings", "method": {"name": "r²SCAN+rVV10", "program": "dft", "known_error": "In our tests on 74 crystals, 83 quadrupole couplings of various elements lay typically 10% from the measured ones, and within 25% four times in five, though small ones can be far off."}, "notes": ["The gradients are for atoms at rest. Vzz is the tensor's principal value of largest size. A coupling is the size of eQVzz/h, for the isotope's tabulated quadrupole moment Q (Stone, IAEA, INDC(NDS)-0833, 2021). A site's number counts its element's sites in the structure's order.", "Our tests had no ²H. Where water or a CH₃, NH₃ or NH₄ group turns, a measured coupling is an average, and can be far smaller.", "The remaining notes are on the crystal's structure and ground state.", "In a crystal of molecules, the gap in r²SCAN+rVV10 was typically 35 to 45% narrower than by G₀W₀ in our tests."], "caution": "Some of these results are doubtful; see the notes after them.", "structure": {"cell": {"a": 5.965, "b": 9.116, "c": 11.465, "alpha": 67.35, "beta": 77.19, "gamma": 80.99}, "sites": [["C", "2i", 0.0423, 0.2544, 0.4654], ["C", "2i", 0.0616, 0.7281, 0.1922], ["C", "2i", 0.0874, 0.2045, 0.8925], ["C", "2i", 0.112, 0.1988, 0.3521], ["C", "2i", 0.1754, 0.6324, 0.5435], ["C", "2i", 0.2405, 0.6296, 0.0297], ["C", "2i", 0.2508, 0.6323, 0.15], ["C", "2i", 0.303, 0.0987, 0.8839], ["C", "2i", 0.3317, 0.0876, 0.3579], ["C", "2i", 0.3761, 0.071, 0.7576], ["C", "2i", 0.3978, 0.54, 0.8459], ["C", "2i", 0.4037, 0.0394, 0.2409], ["C", "2i", 0.408, 0.5435, 0.9672], ["C", "2i", 0.4374, 0.5454, 0.2115], ["H", "2i", 0.03, 0.861, 0.653], ["H", "2i", 0.0178, 0.1501, 0.5549], ["H", "2i", 0.0368, 0.7451, 0.2827], ["H", "2i", 0.1362, 0.3033, 0.2627], ["H", "2i", 0.1851, 0.3133, 0.4703], ["H", "2i", 0.1527, 0.5275, 0.6321], ["H", "2i", 0.2201, 0.5904, 0.4633], ["H", "2i", 0.238, 0.0179, 0.7419], ["H", "2i", 0.2537, 0.6051, 0.7991], ["H", "2i", 0.281, 0.9832, 0.963], ["H", "2i", 0.2631, 0.9824, 0.2314], ["H", "2i", 0.3227, 0.6907, 0.5434], ["H", "2i", 0.3086, 0.9812, 0.4458], ["H", "2i", 0.4014, 0.1851, 0.6772], ["H", "2i", 0.4432, 0.1491, 0.9003], ["H", "2i", 0.4279, 0.1477, 0.1546], ["H", "2i", 0.4509, 0.5481, 0.3034], ["H", "2i", 0.4716, 0.1473, 0.365], ["S", "2i", 0.0007, 0.7435, 0.9725]], "relaxed_in": "r²SCAN+rVV10", "starting_structure": "a measured one from the Crystallography Open Database"}, "values": {"sites": {"C1": {"Vzz_1e21_V_per_m2": -0.35, "asymmetry": 0.91}, "C2": {"Vzz_1e21_V_per_m2": 1.52, "asymmetry": 0.24}, "C3": {"Vzz_1e21_V_per_m2": -2.59, "asymmetry": 0.01}, "C4": {"Vzz_1e21_V_per_m2": -0.39, "asymmetry": 0.2}, "C5": {"Vzz_1e21_V_per_m2": 0.37, "asymmetry": 0.69}, "C6": {"Vzz_1e21_V_per_m2": -2.24, "asymmetry": 0.14}, "C7": {"Vzz_1e21_V_per_m2": 2.09, "asymmetry": 0.21}, "C8": {"Vzz_1e21_V_per_m2": 0.95, "asymmetry": 0.42}, "C9": {"Vzz_1e21_V_per_m2": -0.31, "asymmetry": 0.07}, "C10": {"Vzz_1e21_V_per_m2": 0.5, "asymmetry": 0.78}, "C11": {"Vzz_1e21_V_per_m2": 2.34, "asymmetry": 0.36}, "C12": {"Vzz_1e21_V_per_m2": -0.43, "asymmetry": 0.53}, "C13": {"Vzz_1e21_V_per_m2": 2.12, "asymmetry": 0.27}, "C14": {"Vzz_1e21_V_per_m2": 2.55, "asymmetry": 0.34}, "H1": {"Vzz_1e21_V_per_m2": 2.7, "asymmetry": 0.03, "isotope": "2H", "quadrupole_coupling_size_MHz": 0.186, "highest_NQR_line_MHz": 0.141}, "H2": {"Vzz_1e21_V_per_m2": 2.73, "asymmetry": 0.02, "isotope": "2H", "quadrupole_coupling_size_MHz": 0.188, "highest_NQR_line_MHz": 0.142}, "H3": {"Vzz_1e21_V_per_m2": 2.94, "asymmetry": 0.07, "isotope": "2H", "quadrupole_coupling_size_MHz": 0.203, "highest_NQR_line_MHz": 0.156}, "H4": {"Vzz_1e21_V_per_m2": 2.68, "asymmetry": 0.02, "isotope": "2H", "quadrupole_coupling_size_MHz": 0.185, "highest_NQR_line_MHz": 0.14}, "H5": {"Vzz_1e21_V_per_m2": 2.73, "asymmetry": 0.02, "isotope": "2H", "quadrupole_coupling_size_MHz": 0.189, "highest_NQR_line_MHz": 0.142}, "H6": {"Vzz_1e21_V_per_m2": 2.75, "asymmetry": 0.02, "isotope": "2H", "quadrupole_coupling_size_MHz": 0.19, "highest_NQR_line_MHz": 0.143}, "H7": {"Vzz_1e21_V_per_m2": 2.85, "asymmetry": 0.02, "isotope": "2H", "quadrupole_coupling_size_MHz": 0.197, "highest_NQR_line_MHz": 0.149}, "H8": {"Vzz_1e21_V_per_m2": 2.72, "asymmetry": 0.02, "isotope": "2H", "quadrupole_coupling_size_MHz": 0.188, "highest_NQR_line_MHz": 0.142}, "H9": {"Vzz_1e21_V_per_m2": 2.86, "asymmetry": 0.09, "isotope": "2H", "quadrupole_coupling_size_MHz": 0.198, "highest_NQR_line_MHz": 0.153}, "H10": {"Vzz_1e21_V_per_m2": 2.68, "asymmetry": 0.04, "isotope": "2H", "quadrupole_coupling_size_MHz": 0.185, "highest_NQR_line_MHz": 0.141}, "H11": {"Vzz_1e21_V_per_m2": 2.69, "asymmetry": 0.03, "isotope": "2H", "quadrupole_coupling_size_MHz": 0.186, "highest_NQR_line_MHz": 0.141}, "H12": {"Vzz_1e21_V_per_m2": 2.78, "asymmetry": 0.02, "isotope": "2H", "quadrupole_coupling_size_MHz": 0.192, "highest_NQR_line_MHz": 0.145}, "H13": {"Vzz_1e21_V_per_m2": 2.73, "asymmetry": 0.02, "isotope": "2H", "quadrupole_coupling_size_MHz": 0.189, "highest_NQR_line_MHz": 0.143}, "H14": {"Vzz_1e21_V_per_m2": 2.72, "asymmetry": 0.02, "isotope": "2H", "quadrupole_coupling_size_MHz": 0.188, "highest_NQR_line_MHz": 0.142}, "H15": {"Vzz_1e21_V_per_m2": 2.68, "asymmetry": 0.04, "isotope": "2H", "quadrupole_coupling_size_MHz": 0.185, "highest_NQR_line_MHz": 0.141}, "H16": {"Vzz_1e21_V_per_m2": 2.68, "asymmetry": 0.03, "isotope": "2H", "quadrupole_coupling_size_MHz": 0.185, "highest_NQR_line_MHz": 0.14}, "H17": {"Vzz_1e21_V_per_m2": 2.91, "asymmetry": 0.07, "isotope": "2H", "quadrupole_coupling_size_MHz": 0.201, "highest_NQR_line_MHz": 0.154}, "H18": {"Vzz_1e21_V_per_m2": 2.72, "asymmetry": 0.03, "isotope": "2H", "quadrupole_coupling_size_MHz": 0.188, "highest_NQR_line_MHz": 0.142}, "S": {"Vzz_1e21_V_per_m2": 17.2, "asymmetry": 0.73, "Vzz_axis": "at 43° to its shortest bond (to C)", "isotope": "33S", "quadrupole_coupling_size_MHz": 28.9, "highest_NQR_line_MHz": 15.7}}}, "ground_state": {"method": "r²SCAN+rVV10", "program": "dft", "energy_above_hull_meV_per_atom": 75, "magnetic_order": "none"}, "notes_on_the_results": {"notes": ["By Löwdin's projections, S's p orbital along the axis of Vzz holds 0.97 electrons, and the two across it 1.52 each on average. These counts move charge from anions to cations, so they compare only between sites with like neighbours, and to about 0.03 electron. In our tests such counts followed large changes of a gradient, but not always those of about 10%.", "Where the asymmetry is near 1, Vzz's sign and axis say little."]}, "run_times": {"this_property": ["r²SCAN+rVV10 single point with electric field gradients (66 atoms, 72 k-points): 25 s on 16 vCPUs (Intel Xeon).", "r²SCAN+rVV10 single point (66 atoms, 72 k-points): 28 s on 16 vCPUs (AMD EPYC).", "Together these used 14 vCPU-minutes."]}}